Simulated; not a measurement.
{"formula": "SnRuS", "space_group": "P2_1/c", "property": "Mössbauer parameters", "of": {"nucleus": "119Sn"}, "method": {"name": "r²SCAN", "program": "dft", "known_error": "In our tests its isomer shifts missed 27 measured ones by 0.12 mm/s on average, and its splittings were typically a quarter off, and too large for tin(II)."}, "notes": ["The parameters are for atoms at rest. Velocities are for the γ ray of 23.87 keV. The splitting has the sign of eQVzz, for the excited level's tabulated quadrupole moment Q of −132 mb (Stone, IAEA, INDC(NDS)-0833, 2021).", "The isomer shift is against CaSnO₃ or SnO₂, from the density at the nucleus by a straight line that is fitted to the measured shifts of 27 sites. How well it ranks similar crystals hasn't been tested.", "Spin–orbit coupling is left out, which can move the gradients at and beside Sn. In our tests it moved some heavy elements' by next to nothing, and Bi's in Bi₂Se₃ by over half."], "values": {"sites": {"Sn": {"isomer_shift_mm_per_s": 2.28, "quadrupole_splitting_mm_per_s": -2.48, "Vzz_1e21_V_per_m2": 29.6, "asymmetry": 0.25, "Vzz_axis": "towards a neighbouring S"}}}, "structure": {"cell": {"a": 6.228, "b": 6.149, "c": 6.255, "beta": 108.86}, "sites": [["Sn", "4e", 0.1386, 0.13, 0.3757], ["Ru", "4e", 0.3081, 0.5206, 0.3128], ["S", "4e", 0.3549, 0.6396, 0.672]], "relaxed_in": "r²SCAN", "starting_structure": "a calculated one from the Alexandria database"}, "ground_state": {"method": "r²SCAN", "program": "dft", "energy_above_hull_meV_per_atom": 83, "magnetic_order": "none"}, "notes_on_the_results": {"notes": ["By Löwdin's projections, Sn's valence shell holds 1.52 s and 2.34 p electrons, of which the p orbital along the axis of Vzz holds 0.57 electrons, and the two across it 0.89 each on average. These counts move charge from anions to cations, so they compare only between sites with like neighbours, and to about 0.03 electron. In our tests such counts followed large changes of a gradient, but not always those of about 10%. In a few test crystals an s electron was worth about +3.6 mm/s of shift, and a p electron −0.4."]}, "run_times": {"this_property": ["r²SCAN single point with electric field gradients, 2 runs (12 atoms): 14 s (392 k-points) and 20 s (840 k-points) on 16 vCPUs (AMD EPYC).", "r²SCAN single point (12 atoms, 392 k-points): 17 s on 16 vCPUs (AMD EPYC).", "Together these used 14 vCPU-minutes."]}}